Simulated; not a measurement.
{"formula": "Ba6Ru3O14", "space_group": "P3", "property": "effective masses", "method": {"name": "HSE06 without spin–orbit coupling or phonons, as the bare bands' conductivity masses, averaged over each edge's carriers at 300 K", "program": "dft", "known_error": "We have no test on magnets or on bands so narrow or on so narrow a gap, and in our tests on 15 crystals without moments and with gaps over 1 eV, HSE06's electron masses were typically 10% from the measured ones, while holes' are less sure."}, "notes": ["The remaining notes are on the crystal's structure and ground state.", "Without a U, r²SCAN can turn an insulating oxide or halide with moments into a metal.", "r²SCAN can give a metal moments that are too large, or that the real one lacks, and can choose the wrong order."], "caution": "Some of these results are doubtful; see the notes after them.", "values": {"electron_mass_mₑ": 24, "electron_mass_in_the_lightest_direction_mₑ": 9.4, "electron_mass_in_the_heaviest_direction_mₑ": "over 50", "electron_density_of_states_mass_mₑ": 8.6, "effective_density_of_conduction_states_at_300_K_per_cm3": 6.4e+20, "hole_mass_mₑ": 21, "hole_mass_in_the_lightest_direction_mₑ": 9.4, "hole_mass_in_the_heaviest_direction_mₑ": "over 50", "hole_density_of_states_mass_mₑ": 7.0, "effective_density_of_valence_states_at_300_K_per_cm3": 4.6e+20}, "structure": {"cell": {"a": 9.549, "c": 5.228}, "sites": [["Ba", "3d", 0.0096, 0.4399, 0], ["Ba", "3d", 0.3122, 0.2261, 0.465], ["Ru", "1a", 0, 0, 0.0238], ["Ru", "1b", "1/3", "2/3", 0.5598], ["Ru", "1c", "2/3", "1/3", 0.7047], ["O", "1a", 0, 0, 0.6836], ["O", "1b", "1/3", "2/3", 0.2195], ["O", "3d", 0.0549, 0.1949, 0.1644], ["O", "3d", 0.1997, 0.7297, 0.6879], ["O", "3d", 0.4681, 0.2713, 0.9133], ["O", "3d", 0.5276, 0.1348, 0.5017]], "relaxed_in": "r²SCAN", "starting_structure": "a calculated one from the Alexandria database"}, "ground_state": {"method": "r²SCAN", "program": "dft", "energy_above_hull_meV_per_atom": 99, "magnetic_order": "ferrimagnetic", "kind_of_order_is_decided_in_this_method": false}, "notes_on_the_results": {"notes": ["Electrons at 300 K, from the DFT code's levels in HSE06, without spin–orbit coupling, which isn't set up here for magnets. The sums are on a k-mesh of 288 points, which is filled where there are carriers. HSE06's levels were found at 214 distinct points, and give a gap of 0.35 eV. The electrons lie in one valley at L.", "Over all their valleys, the conductivity mass is 120 mₑ in the ab plane and 9.38 along c, with a harmonic mean of 24.2. The density-of-states mass is 8.62 mₑ, and so the complexity factor is 0.2, which is that mass over the conductivity mass's harmonic mean in all three directions, both unrounded, to the power 3/2. Among the calculated states within 0.1 eV of the edge, the next band of its spin lies at least 0.04 eV higher at the same wavevector.", "A mass over 50 mₑ is only rough.", "The electrons' edge is of the spin of the negative moments. The density-of-states mass is that of one band with both spins which would hold as many carriers. The masses are averaged over any magnetic domains, with the moments held in their order, which a real crystal may have lost at 300 K.", "The least direct gap is only 0.43 eV. Light masses often go nearly as that gap, and then share HSE06's error in it. Their mean at 300 K can be well above the mass at the edge itself.", "Holes at 300 K, from the DFT code's levels in HSE06, without spin–orbit coupling, which isn't set up here for magnets. The sums are on a k-mesh of 288 points, which is filled where there are carriers. HSE06's levels were found at 210 distinct points, and give a gap of 0.35 eV. The holes lie in one valley at M.", "Over all their valleys, the conductivity mass is 53 mₑ in the ab plane and 9.41 along c, with a harmonic mean of 20.8. The density-of-states mass is 6.96 mₑ, and so the complexity factor is 0.2, which is that mass over the conductivity mass's harmonic mean in all three directions, both unrounded, to the power 3/2. Among the calculated states within 0.1 eV of the edge, the next band of its spin lies at least 0.99 eV lower at the same wavevector.", "The holes' edge is of the spin of the negative moments. The density-of-states mass is that of one band with both spins which would hold as many carriers. The masses are averaged over any magnetic domains, with the moments held in their order, which a real crystal may have lost at 300 K.", "HSE06 can hold up moments and open a false gap in a compound of a 4d or 5d metal that is really a metal, as many ruthenates and molybdates are.", "Real carriers in bands so narrow often hop as small polarons, which are left out.", "The remaining notes are on the crystal's structure and ground state.", "A distortion to a lower symmetry strains the crystal by up to 0.6% and shifts atoms by up to 0.08 Å, which is averaged out in the structure that is given.", "The ground state's Fermi level lies about 0.1 eV above a gap of about 0.5 eV, with 1 electron between them for every 23 atoms, and about 0.5 eV below a gap of about 0.3 eV, with 3 holes between them for every 23 atoms.", "The ground state leaves out spin–orbit coupling, which is strong on Ru, and can change or remove the moments, and with them the order and any gap."]}, "run_times": {"this_property": ["HSE06 single point with band energies, 57 runs (23 atoms, 45 k-points, spin-polarised): from 98 s (bands at 7 k-points) to 3.3 min (bands at 8 k-points) on 32 vCPUs (AMD EPYC), summing to 2.0 h.", "PBEsol+U single point, 2 runs (23 atoms, 8 k-points, spin-polarised): 13 to 20 s each on 4 vCPUs (AMD EPYC).", "PBEsol+U search for the lowest filling of the orbitals (23 atoms, 8 k-points, spin-polarised, light settings): 64 s on 4 vCPUs (AMD EPYC).", "PBEsol+U single point, 5 runs (23 atoms, 8 k-points, spin-polarised): 19 to 23 s each on 4 vCPUs (AMD EPYC), summing to 1.8 min.", "HSE06 single point with band energies (23 atoms, 45 k-points, bands at 5 k-points, spin-polarised): 10 min on 32 vCPUs (AMD EPYC).", "Together these used 69 vCPU-hours."]}}